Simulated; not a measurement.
{"reaction": "MoBr2 → MoBr + Br", "what": "Loss of Br from molybdenum dibromide as a radical, in the gas", "about": "Each species is calculated as one uncharged molecule in vacuum, in its lowest form found, whatever its form in a real solid, liquid or vapour. Molecules are chosen to fill series, and some have never been made.", "series": ["Loss of Br from MBr2 as a radical, in the gas", "Loss of X from MoX2 as a radical, in the gas", "Loss of Br from MoBrₙ as a radical, in the gas"], "method": {"program": "The DFT code, in Gaussian basis sets, with all electrons and scalar relativity (X2C).", "structures": "Shapes, conformers and spins were searched with the learned potential OrbMol-v2. The lowest few of each spin were then relaxed in PBE0-D3(BJ), which also gave the harmonic vibrations. That used x2c-TZVPPall on C and H, and the energies' basis on other atoms.", "energies": "Single points on those structures, each with a search for lower electronic states, in x2c-TZVPPall (quadruple zeta from K on) with added diffuse functions, and with no counterpoise correction. Open shells are unrestricted, and so is a singlet where that lowers it. Each species has the spin that is lowest in ωB97M-V, which is the main method. ωB97M(2) is a double hybrid. Its second-order term can fail badly for a partly filled d shell, above all in the first row.", "CCSD(T)": "On restricted Hartree–Fock orbitals, in x2c-TZVPPall, plus MP2's change on going to x2c-QZVPPall with added diffuse functions. Hf to Hg instead have cc-pwCVTZ-PP and cc-pwCVQZ-PP, with core potentials. The valence is correlated, with any shells just under it, and the rest is frozen. It isn't extrapolated to a complete basis.", "thermal_terms": "An ideal gas at 1 bar, of rigid rotors with PBE0-D3(BJ)'s unscaled harmonic vibrations. The entropy of modes under about 100 cm⁻¹ is damped by Grimme's formula. Only one conformer counts, so entropies and free energies of floppy molecules are rough. All the methods share these terms, and the spin–orbit shift.", "charges_and_bond_orders": "Intrinsic charges and spin populations come from the DFT code's own form of intrinsic atomic orbitals, and bond orders are Wiberg–Mayer indices in similar orbitals.", "spin_orbit_coupling": "Its shift is that of self-consistent two-component PBE0, in a triple-zeta basis with spin–orbit core potentials on heavy atoms. A light degenerate radical has its first-order lowering instead, and a free F, Cl or Br atom has its hydride's shift plus that lowering (an atom's from the DFT code's built-in PBE atom)."}, "check_against_measurements": "On 30 measured transition metals' bond enthalpies (nearly all to F, Cl or methyl, and none of them to Zr or Hf), ωB97M-V is off by a mean of 18 kJ/mol (4.8%), and passes the marks that were set beforehand. Its changes between like molecules are 23% off, and 47 of the 49 clear ones have the right sign. The other methods' mean errors are PBE0-D3(BJ) 3.7%, r²SCAN-D4 6.2%, ωB97M(2) 5.3%, CCSD(T) 3.8% on 25. CCSD(T)'s leaves out 1 case with a free Cu atom or opposed spins, withheld by a rule made after this check showed that such values can be far off.", "check_of_the_search": "Of 139 random reactions that were searched again, with 2.5 times the effort and other random starts, 0 of 263 species and 2 of 32 saddles came out over 4 kJ/mol lower. The largest fall in a barrier was 41 kJ/mol (13%). The reaction enthalpies moved by a mean of 0.1 kJ/mol (0.04%). That leaves out 1 whose repeat hadn't ended.", "products_less_reactants": {"enthalpy_at_298_K_kJ_per_mol": {"ωB97M-V": 311.4, "PBE0-D3(BJ)": 318.0, "r²SCAN-D4": 325.0, "ωB97M(2)": 326.8, "CCSD(T)": 320.3}, "agreement": "The 5 values agree on its sign. They span 15 kJ/mol, or 5% of ωB97M-V's.", "its_parts_kJ_per_mol": {"ωB97M-V electronic energy": 326.9, "spin–orbit shift": -15.1, "PBE0-D3(BJ) zero-point energy": -2.1, "heating to 298 K": 1.6}, "PBE0-D3(BJ)_entropy_at_298_K_J_per_mol_K": 110, "ωB97M-V_Gibbs_energy_at_1_bar_kJ_per_mol": {"298 K": 278, "500 K": 255, "700 K": 232}, "D3(BJ)_dispersion's_part_of_PBE0's_value_kJ_per_mol": 5.2}, "the_broken_bond_in_PBE0-D3(BJ)": {"ligand": "Br", "distances_Å": {"Mo–Br": 2.406}, "bond_order": 0.97, "relaxed_force_constant_N_per_m": 206, "ligand's_intrinsic_charge_e": -0.38, "ligand's_Bader_charge_e": -0.53, "electronic_energy_to_part_the_unrelaxed_fragments_kJ_per_mol": 334, "their_relaxation_afterwards_kJ_per_mol": {"the rest": 0, "the ligand": 0}}, "ceilings_on_the_rate": {"method": "A rough ceiling, as no path was searched: the equilibrium constant, times the rate at which the two products would rejoin if every collision of hard spheres 5 Å across did so, and at most kT/h. A barrier to rejoining, a change of spin or the need to line up makes the real rate lower, perhaps by powers of ten. It's the forward rate alone, in the high-pressure limit, so a small molecule at a reactor's pressure can be far slower, and a surface far faster. The rates aren't checked against measurements, and an error of 10 kJ/mol changes one 8-fold at 300 °C. The methods share their entropies, whose error can be tenfold too, and isn't in the spread.", "200 °C": {"log10_of_the_rate_per_s": {"ωB97M-V": -18.8, "PBE0-D3(BJ)": -19.5, "r²SCAN-D4": -20.3, "ωB97M(2)": -20.5, "CCSD(T)": -19.8}, "spread_across_methods_in_powers_of_ten": 1.7, "in_ωB97M-V": {"set_by": "the products' parting", "ΔH_kJ_per_mol": 312, "log10_of_the_prefactor_of_exp(−ΔH/RT)_per_s": 15.6}}, "300 °C": {"log10_of_the_rate_per_s": {"ωB97M-V": -12.8, "PBE0-D3(BJ)": -13.4, "r²SCAN-D4": -14.0, "ωB97M(2)": -14.2, "CCSD(T)": -13.6}, "spread_across_methods_in_powers_of_ten": 1.4, "in_ωB97M-V": {"set_by": "the products' parting", "ΔH_kJ_per_mol": 312, "log10_of_the_prefactor_of_exp(−ΔH/RT)_per_s": 15.6}}, "400 °C": {"log10_of_the_rate_per_s": {"ωB97M-V": -8.6, "PBE0-D3(BJ)": -9.1, "r²SCAN-D4": -9.6, "ωB97M(2)": -9.8, "CCSD(T)": -9.3}, "spread_across_methods_in_powers_of_ten": 1.2, "in_ωB97M-V": {"set_by": "the products' parting", "ΔH_kJ_per_mol": 312, "log10_of_the_prefactor_of_exp(−ΔH/RT)_per_s": 15.6}}}, "species": [{"species": "MoBr2", "name": "molybdenum dibromide", "formula": "Br2Mo", "spin": "quintet", "⟨S²⟩_in_ωB97M-V": 6.02, "spins_tried": ["singlet", "triplet", "quintet"], "starts_relaxed": {"by the learned potential": 26, "by DFT, until clearly higher": 9}, "in_PBE0-D3(BJ)": {"bonds_to_the_centre": [{"ligand": "Br", "count": 2, "distances_Å": {"Mo–Br": 2.406}, "bond_order": 0.97, "relaxed_force_constant_N_per_m": 206, "ligand's_intrinsic_charge_e": -0.38}], "angles_degrees": {"Br–Mo–Br": [130]}, "centre's_charge_e": {"intrinsic": 0.76, "Bader": 1.05}, "centre's_intrinsic_spin_population": 3.97, "dipole_moment_D": 2.49, "highest_filled_level_eV": -6.63, "orbital_gap_eV": 2.98, "zero_point_energy_kJ_per_mol": 3.7, "entropy_at_298_K_J_per_mol_K": 335, "strongest_harmonic_infrared_bands_[cm⁻¹,km/mol]": [[248, 10], [314, 64]], "atoms_Å": "Mo 0.000 0.000 0.000; Br 2.311 0.618 0.259; Br -1.740 1.059 -1.281"}}, {"species": "MoBr", "name": "molybdenum monobromide", "formula": "BrMo", "spin": "sextet", "⟨S²⟩_in_ωB97M-V": 8.762, "spins_tried": ["doublet", "quartet", "sextet"], "starts_relaxed": {"by the learned potential": 30, "by DFT, until clearly higher": 3}, "in_PBE0-D3(BJ)": {"bonds_to_the_centre": [{"ligand": "Br", "count": 1, "distances_Å": {"Mo–Br": 2.434}, "bond_order": 0.93, "relaxed_force_constant_N_per_m": 180, "ligand's_intrinsic_charge_e": -0.45}], "centre's_charge_e": {"intrinsic": 0.45, "Bader": 0.58}, "centre's_intrinsic_spin_population": 4.98, "dipole_moment_D": 4.64, "highest_filled_level_eV": -6.14, "orbital_gap_eV": 3.43, "zero_point_energy_kJ_per_mol": 1.6, "entropy_at_298_K_J_per_mol_K": 270, "strongest_harmonic_infrared_bands_[cm⁻¹,km/mol]": [[265, 27]], "atoms_Å": "Mo 0.000 0.000 0.000; Br -2.399 -0.002 -0.408"}}, {"species": "Br", "name": "bromine atom", "formula": "Br", "smiles": "[Br]", "spin": "doublet", "⟨S²⟩_in_ωB97M-V": 0.752}], "run_times": ["search over shapes, conformers and spins, with the learned potential OrbMol-v2, 2 runs (2 to 3 atoms): 18 to 23 s each on 4 vCPUs (AMD EPYC).", "PBE0-D3(BJ) relaxations and vibrations, in the DFT code, 3 runs (1 to 3 atoms): 7 to 1,559 s each on 4 vCPUs (AMD EPYC, Intel Xeon).", "single points in four functionals, with PBE0's charges and bond orders, in the DFT code, 3 runs (1 to 3 atoms): 12 to 71 s each on 4 vCPUs (AMD EPYC, Intel Xeon).", "PBE0 single points without and with spin–orbit coupling, in the DFT code, 3 runs (2 to 3 atoms): 3 to 29 s each on 4 vCPUs (AMD EPYC).", "CCSD(T) in a triple-zeta basis, and MP2 in a quadruple-zeta one, in the DFT code (3 atoms): 82 s on 8 vCPUs (AMD EPYC).", "CCSD(T) in a triple-zeta basis, and MP2 in a quadruple-zeta one, in the DFT code, 2 runs (1 to 2 atoms): 4 to 26 s each on 4 vCPUs (AMD EPYC).", "PBE0-D3(BJ) single points of the two unrelaxed fragments, in the DFT code (2 atoms): 5 s on 4 vCPUs (AMD EPYC)."]}